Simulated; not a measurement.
{"title": "A matched pair for the selective deposition of Al₂O₃: AlMe₃, with no inhibitor, on Co(0001) and on SiO₂", "precursor": "AlMe₃ [trimethylaluminium]", "series": ["Selective deposition: AlMe₃ [trimethylaluminium], with no inhibitor, on two surfaces. The first is each member in turn, and the second is amorphous SiO₂ with 4.1 OH per nm²", "Selective deposition: each precursor, with no inhibitor, on two surfaces. The first is bare Co(0001), and the second is amorphous SiO₂ with 4.1 OH per nm²"], "method": "Plane-wave PAW DFT, on periodic slabs. Learned potentials quenched any glass and proposed the poses and paths, and r²SCAN+rVV10 refined the lowest, so it gives the structures, bond lengths and charges. The other functionals' energies are single points on those structures, with hybrids only where the slab has a gap. A lower pose or path may exist, and only a few sorts of first reaction were searched.", "known_errors": "Such calculations failed our test of whether they predict a measured selectivity. A kinetic rule, which we fixed beforehand, turned their energies into a call of growth on one surface, on the other, or with no selectivity. It was right for 22 of 50 published cases (44%), where always saying “no selectivity” is right for 25. Of the 25 selective cases it got 6 and had 3 backwards, and it called 9 of the other 25 selective. Where all the functionals agreed it was right for 19 of 38. On 24 further cases it got 11, as does that same guess. This tests the slabs, the energies and that rule together, and says nothing of any one energy's accuracy. The simpler comparisons of rates that are given here weren't tested themselves, and neither they nor the methods' agreement should be read as a forecast of whether or where a film grows. Each surface is one small, ideal patch, which is taken to stay as it is. A rate is that of the most reactive site that was found, however scarce, so a face with few such sites can seem as reactive as one with many. Steps, grain boundaries, dirt, later reactions, the precursor's decomposition in the gas and the growth of nuclei are left out, so a ratio of first steps' rates isn't a film's selectivity. This method's transition states missed our check against measurements: r²SCAN+rVV10 put 18 of 19, mostly of small molecules on silicon and metals, lower against the gas than experiments do, and was off by 0.38 eV on average (76% of their mean size, or 3.7 decades in a rate at 250 °C), and rev-vdW-DF2 by 0.30 eV (59%). A second check judged r²SCAN+rVV10's mean errors by pass marks that we fixed beforehand. Its measurements are mostly of small molecules, and its desorptions mostly of weakly bound ones, near 200 K. The 55 free-energy barriers to desorption from metals were 22% off, mostly too high, which passes, but is no better than guessing one value for all (rev-vdW-DF2 was 30% off, mostly too low, and misses). Without Au and Ag r²SCAN+rVV10's error is 32%, which would miss. The 31 on bare oxides and graphite were 18% off, which passes (rev-vdW-DF2 was 29% off, and misses). The 20 prefactors of desorption were 1.5 decades off, mostly too high, which only just passes, but is no better than guessing one value for all. The 16 free-energy barriers to a first reaction on metals were 26% off, mostly too low, which misses (rev-vdW-DF2 was 26% off, mostly too low, and misses). The 14 free-energy barriers to a layer's decomposition on metals were 51% off, mostly too high, which misses, and is no better than guessing one value for all (rev-vdW-DF2 was 50% off, and misses). The worst was four times too high, in a perfect layer that left its fragments no free site, and 3 more layers gave no value. The 10 chances that a precursor reacts at a collision were 4.2 decades off, too high in 8, which misses, and is no better than guessing one value for all (rev-vdW-DF2 was 4.0 decades off, too high in 8, and misses). About half of those references are our estimates from the dose that saturates a face, whereas the calculation is for its best site. The 12 chances that H₂ or CH₄ reacts at a collision with a metal were 1.6 decades off, too high in 12, which passes (rev-vdW-DF2 was 1.0 decades off, too high in 10, and passes). The 43 full layers' densities were 27% off, which misses. On metals the outcome was right for 42 of 43 molecules that react on heating, and 18 of 27 that leave whole, which misses. Another 5 of its slowest cases hadn't ended. No rate was checked for a precursor of Mo, Ru or Hf, on a native oxide, or for any precursor on a layer. The SiO₂ slab isn't in its lowest form. The values here count from the slab as it was prepared, unless they say otherwise.", "definitions": "Energies are electronic ones, in eV, with no zero-point term. A binding energy, a top and a reaction energy count from the surface and the molecule apart, and are negative where they lie lower. A reaction's top is its highest saddle, or what stands in for one, and its products may lie higher still. Its barrier is that top above the whole molecule's bound state, as it's given. No barrier was searched between that state and the gas or a path's start, so the desorption barrier is taken as the binding's size. A reaction's values are those of the site where its path was followed, and its product may lie lower at another. A table of the fastest reaction's rates takes each method's own fastest at each temperature. A star marks what is bound to the surface, and ·H a molecule or ligand that has taken up a hydrogen.", "rates": {"about": "Rates are by transition-state theory, from each named method's energies on r²SCAN+rVV10's structures, with a value for each temperature. The spread is the range of the methods' logarithms. rev-vdW-DF2 and optB88-vdW are close kin, so their agreement shows little. Gases are ideal, with their translation, rigid rotation, symmetry number and spin. Calculated vibrations are r²SCAN+rVV10's harmonic ones, of the whole molecule and of the surface's light atoms that it engages. A small imaginary one counts as real, and any under 50 cm⁻¹ is raised to that. Estimated vibrations come from a rule of ours, which turns a gas's rigid motions into soft vibrations and is fitted to calculated ones, so their prefactors are only typical ones. On 919 calculated states, most of them outside that fit, it misses the free energy's thermal part by 12% on average (about 13-fold in a rate at 280 °C), and by far more with bulky ligands, so it's shifted to match a like calculated state where there is one. Every site is taken to cover 0.2 nm², to match the calculated one, to ignore its neighbours and to trap each molecule that strikes it while it's empty. Desorption follows from that by detailed balance. “At once” marks a constant over kT/h, about 10¹³ s⁻¹, where this theory fails and no spread is given. A reaction's rate is how fast an unreacted site is converted for good, if that were its only reaction. A product can fall back until its by-product leaves, or until a further step uses it up, which is assumed to take a second. Only the time that a site spends unreacted is counted, so a rate can exceed that step's. A reaction with no barrier, whose product lies below the bound molecule, is taken straight from the gas, with no wait as that molecule, so its rate is an upper limit. The rate includes the wait for a molecule, so it can't exceed the collisions, and methods that all reach that limit may still differ on the barrier. Tunnelling, other conformers and a weakly bound molecule's free gliding are left out, so the spread isn't the whole error. These are single steps on an ideal face, and not rates of growth.", "celsius": [150, 250, 350], "pressures_Pa": {"precursor": 10}}, "surfaces": {"Co(0001)": {"is": "bare Co(0001)", "work_function_eV": {"r²SCAN+rVV10": 5.11}}, "SiO₂": {"is": "amorphous SiO₂ with 4.1 OH per nm²", "note": "This is one patch of 1.5 nm² of one glass, whose sites differ from each other and from other patches'. It has strained small rings, and hollows about 5 Å deep.", "slab's_band_edges_from_the_vacuum_eV": {"r²SCAN+rVV10": {"highest_filled": -8.15, "lowest_empty": -1.93}, "HSE06-D3(BJ)": {"highest_filled": -9.09, "lowest_empty": -1.75}}}}, "precursor_on_the_clean_surfaces": {"Co(0001)": {"cell": "0.84 nm², 64 atoms before the gas, 3×3 k-points and 510 eV", "doubts": ["Some of these results are doubtful; see the notes after them."], "whole_molecule": {"held_by": "3 bonds between its Al and the face's Co and 2 bonds between its C and the face's Co", "shortest_distances_Å": {"its Al to the face's Co": 2.45, "its C to the face's Co": 2.11}, "its_most_stretched_bond": "Al–C, by 27%", "binding_energy_eV": {"r²SCAN+rVV10": -1.56, "rev-vdW-DF2": -1.35, "optB88-vdW": -1.27, "spread": "0.29 eV (19%)"}, "vibrations": "calculated", "desorption": {"log10_prefactor_per_second_at_250_C": 17.9, "log10_rate_constant_per_second": {"r²SCAN+rVV10": [-0.1, 3.3, 5.6], "rev-vdW-DF2": [2.4, 5.4, 7.4], "optB88-vdW": [3.3, 6.1, 8.0], "spread": [3.4, 2.8, 2.4]}}}, "fastest_reaction_by_r²SCAN+rVV10_at_250_C": {"equation": "AlMe₃ → AlMe₂* + Me*", "doubts": ["Some of these results are doubtful; see the notes after them."], "sort": "scission of its Al–Me bond", "bader_charge_of_the_gas's_atoms_at_its_end_e": 0.22, "reaction_energy_eV": {"r²SCAN+rVV10": -1.92, "rev-vdW-DF2": -1.63, "optB88-vdW": -1.55, "spread": "0.37 eV (19%)"}, "vibrations": "calculated", "notes_on_the_results": {"doubts": ["No barrier was found on the path to its product, so its rate is an upper limit."]}}, "log10_rate_of_the_fastest_reaction_per_site_per_second": {"r²SCAN+rVV10": [4.5, 4.3, 2.1], "rev-vdW-DF2": [4.5, 2.2, -0.3], "optB88-vdW": [4.4, 1.4, -0.9], "spread": [0.1, 2.9, 3.0]}, "notes_on_the_results": {"doubts": ["The bound molecule has a bond far longer than in the gas (Al–C, by 27%), so it's only loosely called whole.", "The search for poses also met a reacted state (AlMe₃ → AlCH₃* + CH₃* + CH₃*) at about -2.4 eV in r²SCAN+rVV10, below the bound molecule and every product on the surface that is given. No path to it is given, so the molecule may be held more firmly than these values and rates suggest."]}}, "SiO₂": {"cell": "1.45 nm², 101 atoms before the gas, 1×1 k-points and 540 eV", "whole_molecule": {"held_by": "1 bond between its Al and the face's O", "shortest_distances_Å": {"its Al to the face's O": 1.99}, "bader_charge_of_the_bound_molecule_e": 0.03, "binding_energy_eV": {"r²SCAN+rVV10": -1.15, "rev-vdW-DF2": -0.95, "optB88-vdW": -1.08, "HSE06-D3(BJ)": -1.1, "ωB97M-V": -1.09, "spread": "0.20 eV (17%)"}, "vibrations": "calculated", "desorption": {"log10_prefactor_per_second_at_250_C": 18.2, "log10_rate_constant_per_second": {"r²SCAN+rVV10": [5.7, 8.1, 9.7], "rev-vdW-DF2": [8.0, 10.0, 11.3], "optB88-vdW": [6.4, 8.7, 10.2], "HSE06-D3(BJ)": [6.2, 8.5, 10.0], "ωB97M-V": [6.4, 8.6, 10.2], "spread": [2.3, 1.9, 1.6]}}}, "fastest_reaction_by_r²SCAN+rVV10_at_250_C": {"equation": "O–H* + AlMe₃ → O–AlMe₂* + CH₄", "sort": "exchange of its Me with the face's O–H", "lengths_at_its_top_Å": {"O–H, parting": 1.19, "Al–C, parting": 2.09, "H–C, forming": 1.46, "Al–O, forming": 2.98}, "barrier_eV": {"r²SCAN+rVV10": 0.24, "rev-vdW-DF2": 0.16, "optB88-vdW": 0.15, "HSE06-D3(BJ)": 0.22, "ωB97M-V": 0.37, "spread": "0.22 eV (92%)"}, "reaction_energy_with_the_by_product_in_the_gas_eV": {"r²SCAN+rVV10": -2.43, "rev-vdW-DF2": -2.33, "optB88-vdW": -2.48, "HSE06-D3(BJ)": -2.44, "ωB97M-V": -2.39, "spread": "0.15 eV (6%)"}, "the_same_with_the_product_settled_to_a_lower_form_which_the_rates_do_not_use_eV": {"r²SCAN+rVV10": -2.74, "rev-vdW-DF2": -2.54, "optB88-vdW": -2.68, "HSE06-D3(BJ)": -2.66, "ωB97M-V": -2.68, "spread": "0.20 eV (7%)"}, "desorption_barrier_of_the_by_product_eV": {"r²SCAN+rVV10": 0.21, "rev-vdW-DF2": 0.2, "optB88-vdW": 0.3, "HSE06-D3(BJ)": 0.24, "ωB97M-V": 0.22, "spread": "0.10 eV (48%)"}, "vibrations": "calculated", "log10_prefactor_per_second_at_250_C": 12.9}, "log10_rate_of_the_fastest_reaction_per_site_per_second": {"r²SCAN+rVV10": [4.5, 4.4, 4.4], "rev-vdW-DF2": [4.5, 4.4, 4.4], "optB88-vdW": [4.5, 4.4, 4.4], "HSE06-D3(BJ)": [4.5, 4.4, 4.4], "ωB97M-V": [4.5, 4.4, 4.3], "spread": [0.0, 0.0, 0.1]}, "other_reactions": [{"equation": "AlMe₃ → AlC₂H₆* + CH₃*", "r²SCAN+rVV10": {"reaction_energy_eV": -2.67}}]}}, "comparison": {"about": "These are calculated steps on ideal slabs, and no forecast of whether or where a film grows, even where the methods agree. A rule that we built on such steps called 22 of 50 published cases of selective deposition rightly (44%), where always saying “no selectivity” gets 25. What follows comes from the same states as the rates above. The precursor's uptake is how often an empty site gains it for at least a second. Where the bound molecule stays that long, every collision is assumed to count, less any that a calculated saddle before that state turns back. Otherwise it's the collisions times the chance of its likeliest reaction that leaves its central atom there. It has a range where a product can fall back or carry that atom off, or where the whole molecule, if it ignored its neighbours, would fill most sites but leaves within a second, as the further step that uses that state up takes a second or no time. Where r²SCAN+rVV10 has a by-product leave within that second, its calculated exit is the further step, and gives no range.", "log10_of_the_precursor's_uptake_on_Co(0001)_over_that_on_SiO₂": {"r²SCAN+rVV10": [0.0, -0.1, "-2.3 to 0.0"], "rev-vdW-DF2": [0.0, "-2.3 to 0.0", "-4.7 to 0.0"], "optB88-vdW": [-0.1, "-3.0 to 0.0", "-5.3 to 0.0"], "spread": [0.1, 2.9, 3.0]}, "at_250_C": "By r²SCAN+rVV10, on Co(0001) the precursor is taken up by reacting (AlMe₃ → AlMe₂* + Me*), at about 10^4 s⁻¹. On Co(0001) DFT didn't search for a barrier on the way to that path's start, so the rate may be too high. On SiO₂ the precursor is taken up by reacting (O–H* + AlMe₃ → O–AlMe₂* + CH₄), at about 10^4 s⁻¹. Its calculated uptake is within tenfold on the two by r²SCAN+rVV10, but left undecided between the two by rev-vdW-DF2 and optB88-vdW. It's over 1 s⁻¹ on both by all 3 methods."}, "run_times": {"about": "Measured hours of all the calculations that this pair draws on, most of which other records share. A card is a GPU.", "programs": ["dft", "dft", "PET-MAD-S 1.6.0", "PET-OMat-S 1.0.0", "simple-dftd3 1.7"], "r²SCAN+rVV10": {"core_hours": 161.56}, "rev-vdW-DF2": {"core_hours": 4.26}, "optB88-vdW": {"core_hours": 4.44}, "HSE06-D3(BJ)": {"core_hours": 0.72, "card_hours": 0.05}, "ωB97M-V": {"core_hours": 2.27, "card_hours": 0.08}, "searches, and other runs": {"core_hours": 65.89, "card_hours": 0.04}}}